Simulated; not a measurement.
{"formula": "Y2HfO5", "space_group": "Cmcm", "property": "band gap under pressure", "method": {"name": "r²SCAN, from cells of slightly less and more volume with the shape and atoms relaxed, at 0 K", "program": "dft", "known_error": "In our tests of r²SCAN on nine mostly stiff crystals without moments, the gap's dE/d ln V was on average 1.0 eV from the measured one and its dE/dP 7 meV per GPa, though a soft crystal's error per GPa can be many times that."}, "notes": ["The slopes leave out spin–orbit coupling, which can change them.", "The remaining notes are on the crystal's structure and ground state.", "The gap in r²SCAN is typically 20 to 30% too narrow, by our tests."], "caution": "Some of these results are doubtful; see the notes after them.", "structure": {"cell": {"a": 4.091, "b": 11.187, "c": 10.835}, "sites": [["Y", "8f", 0, 0.1395, 0.0662], ["Hf", "4c", 0, 0.8232, 0.25], ["O", "4c", 0, 0.2654, 0.25], ["O", "8f", 0, 0.0486, 0.6191], ["O", "8f", 0, 0.2909, 0.5875]], "relaxed_in": "r²SCAN", "starting_structure": "a calculated one from the Materials Project"}, "values": {"gap_slope_with_pressure_meV_per_GPa": 14.5, "gap_slope_with_log_volume_eV": -2.23, "least_direct_gap_slope_with_log_volume_eV": null, "hydrostatic_bulk_modulus_GPa": 153}, "ground_state": {"method": "r²SCAN", "program": "dft", "energy_above_hull_meV_per_atom": 50, "band_gap_eV": 4.74, "band_gap_with_spin_orbit_eV": 4.75, "magnetic_order": "none"}, "notes_on_the_results": {"notes": ["With 2% less and more volume (steps of 0.02 in ln V), and the shape and atoms relaxed, the pressure changes by +3.19 and −2.94 GPa, which is a bulk modulus of 153 GPa. Each 1% of volume changes a by 0.36%, b by 0.28% and c by 0.36%.", "The r²SCAN gap changes by +44 meV when squeezed and by −46 meV when stretched, so dE/d ln V is −2.23 eV and dE/dP is 14.5 meV per GPa.", "The least direct gap changes by +35 meV when squeezed and by −48 meV when stretched. Those make no single slope. The squeezed side alone gives a dE/d ln V of −1.77 eV and the stretched side −2.41, and neither counts as a result.", "The remaining notes are on the crystal's structure and ground state.", "Another structure of this formula, one from the Materials Project in space group Pnma, lies 18 meV per atom below the crystal."]}, "run_times": {"this_property": ["r²SCAN relaxation in a fixed cell, 6 runs (16 atoms, 180 k-points): from 9 s (3 steps) to 46 s (5 steps) on 16 vCPUs, summing to 2.0 min.", "r²SCAN single point with band energies, 3 runs (16 atoms, 48 k-points, bands at 32 k-points): 15 to 16 s each on 4 vCPUs (Intel Xeon), summing to 46 s.", "Together these used 35 vCPU-minutes."]}}